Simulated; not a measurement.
{"formula": "Li2MnV(PO4)2(OH)2", "space_group": "P-1", "property": "electric field gradients and quadrupole couplings", "method": {"name": "r²SCAN+U (U = 1.7 eV on Mn and 1 eV on V)", "program": "dft", "known_error": "In our tests on 74 crystals, none a known magnet or with a U, 83 quadrupole couplings lay typically 10% from the measured ones, but small ones can be far off, and in four salts with nearly degenerate d orbitals Fe's Mössbauer splittings were mostly 1.6 to 3 times too large."}, "notes": ["The gradients are for atoms at rest. Vzz is the tensor's principal value of largest size. A coupling is the size of eQVzz/h, for the isotope's tabulated quadrupole moment Q (Stone, IAEA, INDC(NDS)-0833, 2021). A site's number counts its element's sites in the structure's order.", "The gradients are those of the magnetic state, whose order, uneven filling of the orbitals or slight distortion can give a site a gradient or an asymmetry that the structure's symmetry forbids. Where it makes a site's atoms differ, the largest is given. An NQR line leaves out the hyperfine field of that order, which would split it.", "Our tests had no ²H. Where water or a CH₃, NH₃ or NH₄ group turns, a measured coupling is an average, and can be far smaller.", "The remaining notes are on the crystal's structure and ground state.", "In our tests on oxides, the gap in r²SCAN with a U missed measured ones by 0.5 eV on average, and was about as often too wide as too narrow.", "r²SCAN+U can choose the wrong magnetic order, or give one to a crystal that really has none."], "caution": "Some of these results are doubtful; see the notes after them.", "structure": {"cell": {"a": 5.148, "b": 5.372, "c": 7.215, "alpha": 104.64, "beta": 110.49, "gamma": 99.29}, "sites": [["Li", "2i", 0.2498, 0.6063, 0.1756], ["Mn", "1a", 0, 0, 0], ["V", "1b", 0, 0, 0.5], ["H", "2i", 0.36, 0.0679, 0.3412], ["P", "2i", 0.3244, 0.6325, 0.769], ["O", "2i", 0.117, 0.6377, 0.8771], ["O", "2i", 0.1611, 0.9529, 0.2713], ["O", "2i", 0.2688, 0.794, 0.6171], ["O", "2i", 0.3135, 0.3434, 0.6535], ["O", "2i", 0.3614, 0.2486, 0.0646]], "relaxed_in": "r²SCAN+U (U = 1.7 eV on Mn and 1 eV on V)", "starting_structure": "a calculated one from the Materials Project"}, "values": {"sites": {"Li": {"Vzz_1e21_V_per_m2": 0.083, "asymmetry": 0.56, "isotope": "7Li", "quadrupole_coupling_size_MHz": 0.081, "highest_NQR_line_MHz": 0.042}, "Mn": {"Vzz_1e21_V_per_m2": -4.34, "asymmetry": 0.87, "isotope": "55Mn", "quadrupole_coupling_size_MHz": 34.6, "highest_NQR_line_MHz": 9.35}, "V": {"Vzz_1e21_V_per_m2": -8.89, "asymmetry": 0.56, "Vzz_axis": "at 75° to its shortest bond (to O)", "isotope": "51V", "quadrupole_coupling_size_MHz": 11.2, "highest_NQR_line_MHz": 2.32}, "H": {"Vzz_1e21_V_per_m2": 3.47, "asymmetry": 0.08, "isotope": "2H", "quadrupole_coupling_size_MHz": 0.24, "highest_NQR_line_MHz": 0.185}, "P": {"Vzz_1e21_V_per_m2": 1.2, "asymmetry": 0.76}, "O1": {"Vzz_1e21_V_per_m2": 8.61, "asymmetry": 0.13, "isotope": "17O", "quadrupole_coupling_size_MHz": 5.33, "highest_NQR_line_MHz": 1.59}, "O2": {"Vzz_1e21_V_per_m2": -8.88, "asymmetry": 0.97, "isotope": "17O", "quadrupole_coupling_size_MHz": 5.5, "highest_NQR_line_MHz": 1.46}, "O3": {"Vzz_1e21_V_per_m2": 9.2, "asymmetry": 0.2, "isotope": "17O", "quadrupole_coupling_size_MHz": 5.7, "highest_NQR_line_MHz": 1.7}, "O4": {"Vzz_1e21_V_per_m2": 9.16, "asymmetry": 0.34, "isotope": "17O", "quadrupole_coupling_size_MHz": 5.67, "highest_NQR_line_MHz": 1.66}, "O5": {"Vzz_1e21_V_per_m2": 10.1, "asymmetry": 0.18, "isotope": "17O", "quadrupole_coupling_size_MHz": 6.23, "highest_NQR_line_MHz": 1.86}}}, "ground_state": {"method": "r²SCAN+U", "program": "dft", "energy_above_hull_meV_per_atom": 10, "magnetic_order": "antiferromagnetic", "kind_of_order_is_decided_in_this_method": false}, "notes_on_the_results": {"notes": ["By Löwdin's projections, V's d orbitals hold 3.14 electrons, and dxy + dx²−y² − (dxz + dyz)/2 − dz² is −0.66, with z along the axis of Vzz. These counts move charge from anions to cations, so they compare only between sites with like neighbours, and to about 0.03 electron. A positive imbalance makes Vzz more positive, but uneven p orbitals, which aren't counted, often outweigh it.", "Where the asymmetry is near 1, Vzz's sign and axis say little.", "The remaining notes are on the crystal's structure and ground state.", "The magnetic order is undecided, since the lowest states are too close to rank with confidence.", "The gap depends on the order: in r²SCAN+U and on the same k-points, another state, with a net moment of 6.0 μB per formula unit, has a gap that is 0.15 eV narrower.", "The electrons with a U may settle in several states, and this is the lowest that a search found in this cell."]}, "run_times": {"this_property": ["r²SCAN+U single point with electric field gradients (36 atoms, 144 k-points, spin-polarised): 1.9 min on 16 vCPUs (Intel Xeon).", "r²SCAN+U single point (36 atoms, 144 k-points, spin-polarised): 68 s on 16 vCPUs (Intel Xeon).", "Together these used 49 vCPU-minutes."]}}